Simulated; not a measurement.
{"formula": "Mg2AgAl", "space_group": "Amm2", "property": "relaxed structure and formation energy", "method": {"name": "r²SCAN", "program": "dft", "known_error": "On alloys and other crystals with few anions or none in our tests, it missed measured formation enthalpies by 0.05 eV per atom and volumes by 1.5% on average. Its competing phases and elements may have used any of our builds. Put on one zero, their energies agreed within 0.13 meV per atom in nine of ten, but about one magnetic run in fifty ended in another state."}, "notes": ["A learned potential took the relaxation's first steps, and DFT finished it. No distortion of lower symmetry was looked for, except any that an order of spins or orbitals brings, so the crystal may be unstable against one.", "The hull is built from a list of measured and predicted phases of these elements, in the same method. Most of those were relaxed by a learned potential and then loosely by DFT, which in a few left the potential's cell as it was.", "In our tests the cohesive energies of 22 transition metals missed by 0.4 eV per atom on average, and a compound carries its elements' errors in proportion.", "The states at the Fermi level are averaged over about 0.1 eV.", "A label such as Mg1 counts that element's sites, in the structure's order.", "The formation energy is relative to hcp Mg, fcc Ag and fcc Al."], "values": {"formation_energy_eV_per_atom": -0.091, "energy_above_hull_meV_per_atom": 43, "cohesive_energy_eV_per_atom": 2.56, "band_gap_eV": 0.0, "states_at_fermi_level_per_eV_per_atom": 0.3, "unenhanced_sommerfeld_coefficient_mJ_per_K2_per_mol_of_atoms": 0.71, "density_g_per_cm3": 4.02, "volume_Å3_per_atom": 18.94, "magnetic_order": "none", "dimensions_of_bonding": 3, "is_polar": true, "nearest_neighbours_Å": {"Ag–Al": 2.67, "Mg–Ag": 2.86, "Mg–Al": 2.88}, "neighbours": {"Mg1": "3 Ag (1 at 2.86 and 2 at 2.97 Å), 4 Al at 2.95 Å and 6 Mg (2 at 3.13 and 4 at 3.27 Å)", "Mg2": "3 Al (1 at 2.88 and 2 at 2.95 Å), 4 Ag at 2.94 Å and 6 Mg (2 at 3.13 and 4 at 3.27 Å)", "Ag": "2 Al at 2.67 Å, 7 Mg (1 at 2.86, 4 at 2.94 and 2 at 2.97 Å) and 2 Ag at 3.13 Å", "Al": "2 Ag at 2.67 Å, 7 Mg (1 at 2.88 and 6 at 2.95 Å) and 2 Al at 3.13 Å"}, "lowest_mixture_of_other_formulas": [{"formula": "Mg3Ag2Al", "space_group": "Fd-3m", "share_of_atoms": 0.75, "formation_energy_eV_per_atom": -0.174, "structure_is_by_analogy": true}, {"formula": "Mg3Al2", "space_group": "P4_132", "share_of_atoms": 0.156, "formation_energy_eV_per_atom": -0.018, "structure_is_from": "OQMD"}, {"formula": "MgAl2", "space_group": "P6_3/mmc", "share_of_atoms": 0.094, "formation_energy_eV_per_atom": -0.012, "structure_is_from": "the Materials Project"}], "energy_above_that_mixture_meV_per_atom": 43}, "structure": {"cell": {"a": 4.497, "b": 3.131, "c": 10.76}, "sites": [["Mg", "2a", 0, 0, 0], ["Mg", "2b", 0.5, 0, 0.334], ["Ag", "2a", 0, 0, 0.7345], ["Al", "2b", 0.5, 0, 0.6015]], "relaxed_in": "r²SCAN", "before_relaxation": {"source": "a calculated one from the Alexandria database", "space_group": "Amm2", "cell": {"a": 4.509, "b": 3.182, "c": 10.819}, "sites": [["Mg", "2a", 0, 0, 0], ["Mg", "2b", 0.5, 0, 0.3331], ["Ag", "2a", 0, 0, 0.7356], ["Al", "2b", 0.5, 0, 0.5998]]}}, "notes_on_the_results": {"notes": ["Another structure of this formula, one from Alexandria in space group Cmcm, lies 27 meV per atom below the crystal. That structure has a formation energy of −0.118 eV per atom and 18.9 Å³ per atom, and is listed with 8 atoms in its primitive cell. On its own mesh of k-points, that structure's gap is zero in r²SCAN.", "No lower state came from starting with parallel or opposed spins."]}, "run_times": {"relaxation_and_ground_state": ["The learned potential PET-MAD, first guess at the structure, which DFT may not use (4 atoms): 12 s on 4 vCPUs (AMD EPYC).", "r²SCAN single point, 9 runs: from 5 s (4 atoms, 480 k-points, light settings) to 44 s (8 atoms, 240 k-points, spin-polarised, light settings) on 4 vCPUs, summing to 2.8 min.", "r²SCAN relaxation (4 atoms, 480 k-points, 5 steps): 9 s on 4 vCPUs (AMD EPYC).", "r²SCAN relaxation (4 atoms, 3,000 k-points, 6 steps): 12 s on 16 vCPUs (AMD EPYC).", "r²SCAN single point with band energies (4 atoms, 648 k-points, bands at 462 k-points): 25 s on 4 vCPUs (Intel Xeon).", "Together these used 17 vCPU-minutes."]}}